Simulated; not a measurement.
{"title": "On fluorinated rutile SnO₂(110), with 9.3 F per nm², one Sn atom takes 2 OCH₃ in exchange for the surface's halide", "sort": "ligand exchange", "process": "A model of a step in thermal atomic layer etching. Materials and reagents are varied systematically, so this pair needn't be a known or workable etch.", "surface": "fluorinated rutile SnO₂(110), with 9.3 F per nm². The reacting atom is one of the top Sn atoms, chosen for its bonds to F. It starts with 5 O and 1 F as neighbours, of which 1 F is terminal.", "notation": "Each energy is that of its equation's right side less the left, so it's negative where energy is released. What isn't in square brackets is a gas.", "series": [{"series": "On fluorides and fluorinated surfaces, a metal atom takes 2 OCH₃ in exchange for the surface's halide", "what_changes": "the surface", "here": "fluorinated rutile SnO₂(110), with 9.3 F per nm²"}, {"series": "On fluorinated rutile SnO₂(110), with 9.3 F per nm², one Sn atom takes 2 of an anionic ligand in exchange for the surface's halide", "what_changes": "the ligand", "here": "OCH₃"}, {"series": "On fluorinated rutile SnO₂(110), with 9.3 F per nm², one Sn atom takes one OCH₃ after another", "what_changes": "their number", "here": 2}], "method": {"slab": "The slab was cut from the bulk crystal, with 4 trilayers, of which the lowest 2 are held. Some of the top layer's O were each exchanged for two F, at places that were sought with the learned potential PET-MAD and ranked in r²SCAN+rVV10. Its back has the same ending, which is held too. For this record DFT relaxed all but the 78 held atoms of the slab's 156 (Sn₄₈O₈₄F₂₄), in a periodic cell of 11.71 by 11.71 Å at 70° (1.29 nm²) that is 35 Å high.", "dft": "Plane-wave PAW DFT in our DFT code, with a cutoff of 570 eV (around which the plane waves fade out), the Γ point alone, Gaussian smearing of 0.02 eV and a dipole correction. Each gas is one molecule in a box, at the same cutoff. Structures were converged on r²SCAN+rVV10's own forces, to 0.03 eV/Å unless a doubt says otherwise, by our optimiser, in which a learned potential only chooses the next point. Each energy is then a single point with a search for lower electronic states, magnetic ones included. The values in HSE06-D3(BJ), rev-vdW-DF2, RPBE and ωB97M-V are such single points on r²SCAN+rVV10's structures, and not those methods' own minima or saddles. RPBE has no dispersion term, so can put a state that dispersion binds, as it does a large adsorbed molecule, far too high.", "search": "Each changed surface was searched with the potential PET-MAD-S 1.6, learned from r²SCAN without spin, with D3(BJ) added, in 144 to 768 relaxations from random starts, short hot dynamics, ligands placed anew and hops of anions. Only forms in which every ligand is whole and bonded to the reacting atom, and no other metal atom has moved by over 1.6 Å, were counted. Those counts include a deeper search, from new starts and with more moves of anions, for the surface with 2 OCH₃ on its Sn atom and 2 F fewer and the surface without its Sn atom and 4 F. The vacancy was also searched without the limit on moves, which gained 0.1 eV at most. More starts were then made from these states' forms and their relatives' (with other ligands, or more or fewer, on this slab or a like one), and most were first relaxed and ranked with a second learned potential. Such a start led DFT to the given form of [the surface with 2 OCH₃ on its Sn atom and 2 F fewer]. This record's counts and times leave out that ranking, and the starts that weren't kept. Molecules' shapes and spins were searched with the learned potential OrbMol-v2. DFT relaxed the lowest one or few of each, and its own lowest is given. A lower form may exist."}, "known_errors": ["This sort missed our check against the temperatures at which chlorosilanes and TiCl₄ begin to etch fluoride powders, which tests only an order. Over 17 cases, the energy of an atom's whole removal from one flat face in r²SCAN+rVV10 put 28 of 38 like pairs (74%) in the measured order, where the mark was 75% and chance gives 50%. Those cases rest on seven slabs, and no other ligand or sort of surface was tested.", "A search with twice the effort and another seed led DFT to a form of one of the changed surfaces over 0.1 eV lower in 11 of 46 repeated cases (by up to 1.33 eV). Those repeats were made without any deeper search. On halides, slabs with 1.5 to 2.1 times the atoms changed 12 cases' energies by 0.076 eV on average (2.1% of their mean size), and by at most 0.22. VASP, on the same structures and where it found the same total moments, changed 26 cases' energies by 0.035 eV on average (1.3% of their mean size), and by at most 0.18. A finer k-mesh changed 24 cases' energies by 0.007 eV on average (0.2% of their mean size), and by at most 0.08.", "With two or more ligands on the atom, one search alone can miss a far lower form. ", "Molecules and crystals passed our check of the changes between like cases, against measured or tabulated enthalpies, which include the vibrations that these energies lack. r²SCAN+rVV10's mean errors, with their shares of the enthalpies' mean size, were 0.17 eV (5%) for 19 sublimations of halides, 0.10 eV (9%) for 13 gaseous dimers and adducts, 0.31 eV (33%) for 9 gas reactions that each exchange two to four F for Cl (half of it from InF₃ alone) and 0.33 eV (35%) for 4 reactions that form gaseous acetylacetonates. In the first two groups its values mostly lie above the enthalpies. On r²SCAN+rVV10's structures the four shares were 4, 8, 50 and 52% in HSE06-D3(BJ); 11, 10, 39 and 46% in rev-vdW-DF2; 43, 42, 41 and 53% in RPBE; 4, 5, 35 and 24% in ωB97M-V.", "Energies are electronic ones, extrapolated to no smearing, with no zero-point, thermal or entropy terms and no spin–orbit coupling. They hold for this slab and coverage, and the slab's size wasn't varied for this case.", "These are differences between minima. No barrier was calculated, nor any decomposition of the ligands, and each gas is the one written molecule, though some would condense or form larger ones."], "doubts": ["Binding on this face changes with the number of layers. On the bare slab, split water is bound about 0.1 eV (6%) more weakly than with five or six."], "values": [{"quantity": "energy to take up the last ligand from its acid", "definition": "[the surface with 1 OCH₃ on its Sn atom and 1 F fewer] + CH₃OH → [the surface with 2 OCH₃ on its Sn atom and 2 F fewer] + HF", "eV": {"r²SCAN+rVV10": 1.57, "HSE06-D3(BJ)": 1.59, "rev-vdW-DF2": 1.49, "RPBE": 2.13}, "agreement": "The 3 methods with dispersion agree on the sign, and span 0.10 eV, or 6% of r²SCAN+rVV10's value. RPBE, without dispersion, has the same sign as r²SCAN+rVV10."}, {"quantity": "energy for the atom to leave with its ligands", "definition": "[the surface with 2 OCH₃ on its Sn atom and 2 F fewer] → [the surface without its Sn atom and 4 F] + SnF₂(OCH₃)₂", "eV": {"r²SCAN+rVV10": 4.66, "HSE06-D3(BJ)": 4.41, "rev-vdW-DF2": 3.46, "RPBE": 0.65}, "agreement": "The 3 methods with dispersion agree on the sign, and span 1.20 eV, or 26% of r²SCAN+rVV10's value. RPBE, without dispersion, has the same sign as r²SCAN+rVV10."}, {"quantity": "energy for the atom to leave as its plain halide", "definition": "[the starting surface] → [the surface without its Sn atom and 4 F] + SnF₄", "eV": {"r²SCAN+rVV10": 5.96, "HSE06-D3(BJ)": 5.73, "rev-vdW-DF2": 4.69, "RPBE": 2.67, "ωB97M-V": 5.98}, "agreement": "The 4 methods with dispersion agree on the sign, and span 1.29 eV, or 22% of r²SCAN+rVV10's value. RPBE, without dispersion, has the same sign as r²SCAN+rVV10."}, {"quantity": "energy of the whole removal from this site", "definition": "[the starting surface] + 2 CH₃OH → [the surface without its Sn atom and 4 F] + SnF₂(OCH₃)₂ + 2 HF", "eV": {"r²SCAN+rVV10": 6.45, "HSE06-D3(BJ)": 6.17, "rev-vdW-DF2": 5.1, "RPBE": 3.25, "ωB97M-V": 6.45}, "agreement": "The 4 methods with dispersion agree on the sign, and span 1.35 eV, or 21% of r²SCAN+rVV10's value. RPBE, without dispersion, has the same sign as r²SCAN+rVV10."}, {"quantity": "energy to take up the last ligand from another reagent", "definition": "[the surface with 1 OCH₃ on its Sn atom and 1 F fewer] + Si(CH₃)₃(OCH₃) → [the surface with 2 OCH₃ on its Sn atom and 2 F fewer] + SiF(CH₃)₃", "eV": {"r²SCAN+rVV10": 1.03, "HSE06-D3(BJ)": 1.08, "rev-vdW-DF2": 0.98, "RPBE": 1.52}, "agreement": "The 3 methods with dispersion agree on the sign, and span 0.10 eV, or 10% of r²SCAN+rVV10's value. RPBE, without dispersion, has the same sign as r²SCAN+rVV10."}, {"quantity": "energy of the whole removal from this site by that reagent", "definition": "[the starting surface] + 2 Si(CH₃)₃(OCH₃) → [the surface without its Sn atom and 4 F] + SnF₂(OCH₃)₂ + 2 SiF(CH₃)₃", "eV": {"r²SCAN+rVV10": 5.36, "HSE06-D3(BJ)": 5.16, "rev-vdW-DF2": 4.1, "RPBE": 2.02, "ωB97M-V": 5.42}, "agreement": "The 4 methods with dispersion agree on the sign, and span 1.32 eV, or 25% of r²SCAN+rVV10's value. RPBE, without dispersion, has the same sign as r²SCAN+rVV10."}], "notes": ["In the search for the surface with 1 OCH₃ on its Sn atom and 1 F fewer, the learned potential met a form 0.74 eV below its own lowest, in which a ligand broke up or bonded to another atom than a metal's, and which DFT didn't calculate. That form was passed over, so the state may be metastable.", "In the search for the surface with 2 OCH₃ on its Sn atom and 2 F fewer, the learned potential met a form 2.02 eV below the given one, in which a ligand was no longer bonded to the reacting atom, and which DFT didn't calculate. That form was passed over, so the state may be metastable.", "With 2 OCH₃, 1 of the surface's own O has changed site. That state's energy includes this, on which the methods can differ much.", "In RPBE and rev-vdW-DF2 a slab has next to no gap where r²SCAN+rVV10 gives it one, so those values are less sure."], "states": {"about": "All of these are r²SCAN+rVV10's, unless a key names another method. An atom's number is its place in the cell, and a bonded neighbour is any atom within about 1.3 times the sum of the covalent radii. A slab's gap and edges are those of the whole thin slab at its k-points, surface states and underside included, so they aren't the material's own. Where a molecule has no bound empty level, its LUMO is a state of its box. The dipole is the whole cell's, and is positive where its positive end is on top. Numbers differ from state to state. Positions are those of the reacting atom, its ligands and their bonded neighbours, or of the atoms around a vacancy, with the vacuum along +z.", "each": [{"state": "the starting surface", "formula": "Sn₄₈O₈₄F₂₄", "bonded_neighbours_Å": {"Sn139": "F151 1.90, O109 2.09, O123 2.09, O131 2.09, O127 2.09, O121 2.09"}, "bonds_that_tie_it_to_the_surface_Å": {"Sn139": [2.09, 2.09, 2.09, 2.09, 2.09]}, "bader_charges_e": {"Sn139": 2.65}, "gap_eV": {"r²SCAN+rVV10": 2.17, "HSE06-D3(BJ)": 3.29}, "band_edges_from_the_vacuum_eV": {"r²SCAN+rVV10": {"highest_filled": -9.93, "lowest_empty": -7.76}, "HSE06-D3(BJ)": {"highest_filled": -10.93, "lowest_empty": -7.64}}, "dipole_e_Å": -0.01, "positions_Å": "O109 7.16 0.92 16.07; O121 9.24 0.74 18.04; O123 6.62 -1.09 18.04; O127 5.08 1.10 18.04; O131 7.70 2.94 18.04; Sn139 7.16 0.92 18.15; F151 7.16 0.92 20.05"}, {"state": "the surface with 1 OCH₃ on its Sn atom and 1 F fewer", "formula": "Sn₄₈CH₃O₈₅F₂₃", "other_starts_relaxed_by_dft_lie_higher_by_eV": [0.0], "bonded_neighbours_Å": {"Sn139": "O156 1.94, O131 2.10, O127 2.10, O109 2.11, O123 2.11, O121 2.11"}, "bonds_that_tie_it_to_the_surface_Å": {"Sn139": [2.1, 2.1, 2.11, 2.11, 2.11]}, "ligands'_bonds_to_metal_atoms_Å": ["OCH₃: O156–Sn139 1.94"], "rise_from_its_starting_place_Å": 0.04, "bader_charges_e": {"Sn139": 2.58, "O156": -1.15, "sum over the ligands": -0.55}, "gap_eV": {"r²SCAN+rVV10": 0.33, "HSE06-D3(BJ)": 1.31}, "dipole_e_Å": 0.31}, {"state": "the surface with 2 OCH₃ on its Sn atom and 2 F fewer", "formula": "Sn₄₈C₂H₆O₈₆F₂₂", "other_starts_relaxed_by_dft_lie_higher_by_eV": [0.11, 1.15, 1.15], "bonded_neighbours_Å": {"Sn139": "O155 1.95, O127 2.07, O123 2.07, O121 2.09, O109 2.11, O160 2.35"}, "bonds_that_tie_it_to_the_surface_Å": {"Sn139": [2.07, 2.07, 2.09, 2.11]}, "ligands'_bonds_to_metal_atoms_Å": ["OCH₃: O155–Sn139 1.95", "OCH₃: O160–Sn136 2.25, O160–Sn139 2.35, O160–Sn144 2.18"], "rise_from_its_starting_place_Å": 0.08, "bader_charges_e": {"Sn139": 2.54, "O155": -1.16, "O160": -1.2, "sum over the ligands": -1.15}, "gap_eV": {"r²SCAN+rVV10": 0.8, "HSE06-D3(BJ)": 1.79}, "band_edges_from_the_vacuum_eV": {"r²SCAN+rVV10": {"highest_filled": -7.69, "lowest_empty": -6.89}, "HSE06-D3(BJ)": {"highest_filled": -8.55, "lowest_empty": -6.76}}, "dipole_e_Å": 0.61, "positions_Å": "O109 7.16 0.98 16.13; O121 9.25 0.71 18.00; O123 6.62 -1.20 17.91; O127 5.12 1.01 18.14; Sn136 6.45 4.60 18.04; Sn139 7.18 0.77 18.23; Sn144 9.94 2.66 18.14; O155 7.40 0.38 20.13; C156 6.47 0.59 21.20; H157 5.53 1.03 20.87; H158 6.25 -0.38 21.65; H159 6.93 1.24 21.94; O160 7.86 2.97 18.70; C161 7.88 3.15 20.22; H162 8.53 3.98 20.44; H163 6.85 3.32 20.52; H164 8.28 2.24 20.64"}, {"state": "CH₃OH", "formula": "CH₄O", "bonded_neighbours_Å": {"H1": "O2 0.96"}, "bader_charges_e": {"H1": 0.56, "O2": -1.11}}, {"state": "HF", "formula": "HF", "bonded_neighbours_Å": {"H1": "F2 0.92"}, "bader_charges_e": {"H1": 0.72, "F2": -0.72}}, {"state": "the surface without its Sn atom and 4 F", "formula": "Sn₄₇O₈₄F₂₀", "other_starts_relaxed_by_dft_lie_higher_by_eV": [0.21, 0.46], "bonded_neighbours_Å": {"O109": "Sn85 1.97, Sn90 1.98", "O121": "Sn135 1.94, Sn143 1.95", "O131": "Sn136 1.94, Sn143 1.95", "O123": "Sn139 1.95, Sn133 1.95", "O127": "Sn139 1.95, Sn134 1.95", "Sn139": "O123 1.95, O127 1.95, O110 2.01, O126 2.16, O129 2.16", "Sn143": "O131 1.95, O121 1.95, O111 2.01, O122 2.11, O132 2.11", "Sn133": "O123 1.95, O128 2.04, O117 2.05, O115 2.06, F144 2.09, F149 2.15"}, "gap_eV": {"r²SCAN+rVV10": 1.68, "HSE06-D3(BJ)": 2.74}, "dipole_e_Å": 1.01, "positions_Å": "O109 7.17 0.92 16.01; O121 9.44 0.78 18.42; O123 6.51 -1.29 18.44; O127 4.86 1.07 18.44; O131 7.81 3.11 18.42; Sn133 7.75 -2.73 18.02; Sn139 4.66 -0.83 18.03; Sn143 9.67 2.67 18.02"}, {"state": "SnF₂(OCH₃)₂", "formula": "SnC₂H₆O₂F₂", "bonded_neighbours_Å": {"Sn1": "F2 1.91, F3 1.91, O4 1.93, O9 1.93"}, "bader_charges_e": {"Sn1": 2.55, "F2": -0.71, "F3": -0.71, "O4": -1.14, "O9": -1.14}, "homo_lumo_gap_eV": {"r²SCAN+rVV10": 4.27, "HSE06-D3(BJ)": 5.52}, "positions_Å": "Sn1 9.37 8.49 8.17; F2 8.71 7.02 9.18; F3 9.67 9.84 9.49; O4 8.08 9.15 6.90; C5 6.93 9.84 7.38; H6 6.40 10.22 6.51; H7 7.20 10.69 8.02; H8 6.26 9.18 7.94; O9 11.01 7.97 7.29; C10 11.98 7.22 8.04; H11 12.42 7.82 8.84; H12 11.55 6.31 8.46; H13 12.76 6.94 7.33"}, {"state": "SnF₄", "formula": "SnF₄", "bonded_neighbours_Å": {"Sn1": "F5 1.88, F4 1.88, F2 1.88, F3 1.88"}, "bader_charges_e": {"Sn1": 2.72, "F5": -0.68}}, {"state": "Si(CH₃)₃(OCH₃)", "formula": "SiC₄H₁₂O", "bonded_neighbours_Å": {"Si1": "O14 1.65, C6 1.86, C10 1.87, C2 1.87"}, "bader_charges_e": {"Si1": 3.05, "C10": -0.73, "O14": -1.42}}, {"state": "SiF(CH₃)₃", "formula": "SiC₃H₉F", "bonded_neighbours_Å": {"Si1": "F2 1.61, C11 1.86, C3 1.86, C7 1.86"}, "bader_charges_e": {"Si1": 3.06, "F2": -0.88, "C11": -0.75}}]}, "run_times": ["r²SCAN+rVV10 relaxation in our DFT code, with the learned potential PET-MAD choosing the steps, 13 runs (151 to 164 atoms): 72 to 777 s each on 16 vCPUs (AMD EPYC, AMD EPYC 9755, Intel Xeon).", "r²SCAN+rVV10 single point in our DFT code, with a search for lower electronic states, 13 runs (151 to 164 atoms): 98 to 320 s each on 16 vCPUs (AMD EPYC, AMD EPYC 9755, Intel Xeon).", "search for low forms with the learned potential PET-MAD and D3(BJ), 7 runs (151 to 164 atoms): 1,582 to 5,797 s each on 16 vCPUs (AMD EPYC, Intel Xeon).", "search for low forms with the learned potential PET-MAD and D3(BJ) (156 atoms): 2,001 s on 32 vCPUs (Intel Xeon).", "rev-vdW-DF2 single point in our DFT code, with a search for lower electronic states, 5 runs (151 to 164 atoms): 67 to 394 s each on 16 vCPUs (AMD EPYC, AMD EPYC 9755, Intel Xeon).", "RPBE single point in our DFT code, with a search for lower electronic states, 5 runs (151 to 164 atoms): 55 to 554 s each on 16 vCPUs (AMD EPYC, AMD EPYC 9755, Intel Xeon).", "HSE06-D3(BJ) single point in our DFT code, with a search for lower electronic states (156 atoms): 15 s on one H200.", "ωB97M-V single point in our DFT code, with a search for lower electronic states (156 atoms): 35 s on one H200.", "HSE06-D3(BJ) single point in our DFT code, with a search for lower electronic states, 2 runs (160 to 164 atoms): 22 s each on one H100.", "search for a molecule's low forms with the learned potential OrbMol-v2, 6 runs (2 to 18 atoms): 9 to 36 s each on 8 vCPUs (AMD EPYC, Intel Xeon).", "r²SCAN+rVV10 relaxation of a molecule in our DFT code, with the learned potential OrbMol-v2 choosing the steps, 6 runs (2 to 18 atoms): 12 to 86 s each on 16 vCPUs (AMD EPYC, Intel Xeon).", "r²SCAN+rVV10 single point of a molecule in our DFT code, with a search for lower electronic states, 6 runs (2 to 18 atoms): 32 to 230 s each on 8 vCPUs (AMD EPYC, Intel Xeon).", "rev-vdW-DF2 single point of a molecule in our DFT code, with a search for lower electronic states, 6 runs (2 to 18 atoms): 18 to 63 s each on 8 vCPUs (AMD EPYC, Intel Xeon).", "RPBE single point of a molecule in our DFT code, with a search for lower electronic states, 6 runs (2 to 18 atoms): 9 to 61 s each on 8 vCPUs (AMD EPYC, Intel Xeon).", "HSE06-D3(BJ) single point of a molecule in our DFT code, with a search for lower electronic states, 3 runs (2 to 14 atoms): 19 to 38 s each on 8 vCPUs (AMD EPYC).", "ωB97M-V single point of a molecule in our DFT code, with a search for lower electronic states, 2 runs (2 to 6 atoms): 66 to 80 s each on 8 vCPUs (AMD EPYC).", "HSE06-D3(BJ) single point in our DFT code, with a search for lower electronic states, 2 runs (151 atoms): 732 to 964 s each on 16 vCPUs (AMD EPYC, Intel Xeon).", "ωB97M-V single point in our DFT code, with a search for lower electronic states, 2 runs (151 atoms): 1,204 to 1,850 s each on 16 vCPUs (AMD EPYC, Intel Xeon).", "HSE06-D3(BJ) single point of a molecule in our DFT code, with a search for lower electronic states (13 atoms): 12 s on one H100.", "ωB97M-V single point of a molecule in our DFT code, with a search for lower electronic states (13 atoms): 20 s on one H100.", "HSE06-D3(BJ) single point of a molecule in our DFT code, with a search for lower electronic states, 2 runs (5 to 18 atoms): 10 s each on one H200.", "ωB97M-V single point of a molecule in our DFT code, with a search for lower electronic states, 3 runs (5 to 18 atoms): 13 to 20 s each on one H200.", "a run of our DFT code that needed more memory (14 atoms): 55 s on 8 vCPUs (AMD EPYC)."]}